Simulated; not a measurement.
{"formula": "CsAlO2", "space_group": "Fd-3m", "property": "band gap", "method": {"name": "HSE06, without phonons or spin–orbit coupling, but for the values that name the coupling", "program": "dft"}, "structure": {"origin_choice": 2, "cell": {"a": 8.126}, "sites": [["Cs", "8a", 0.125, 0.125, 0.125], ["Al", "8b", 0.375, 0.375, 0.375], ["O", "16d", 0.5, 0.5, 0.5]], "relaxed_in": "r²SCAN", "starting_structure": "a measured one from the Crystallography Open Database"}, "values": {"band_gap_eV": 6.14, "gap_type": "indirect, but nearly direct", "valence_top_at": "L", "conduction_bottom_at": "Γ", "least_direct_gap_eV": 6.15, "least_direct_gap_at": "Γ", "band_gap_with_spin_orbit_eV": 6.15}, "ground_state": {"method": "r²SCAN", "program": "dft", "energy_above_hull_meV_per_atom": 0, "band_gap_eV": 5.36, "magnetic_order": "none"}, "notes_on_the_results": {"notes": ["The gap with spin–orbit coupling is HSE06's, plus the 0.01 eV that the coupling adds to the gap in r²SCAN on this structure."], "on_the_method": {"known_error": "In our tests on 19 crystals other than halides to which it gave over 6 eV, HSE06 missed the measured gap, mostly an edge of absorption, by 0.65 eV on average, and was usually too narrow."}}, "run_times": {"this_property": ["HSE06 single point with band energies (8 atoms, 4×4×4 k-mesh, bands at 2 k-points): 9 s on 16 vCPUs (AMD EPYC).", "r²SCAN+SOC single point with band energies (8 atoms, 4×4×4 k-mesh, with a search for the band edges over many further k-points): 4 s on 16 vCPUs (AMD EPYC).", "Together these used 3.5 vCPU-minutes.", "Of these, the runs added for a study of the band edges with spin–orbit coupling (methods run: r²SCAN+SOC) used 64 vCPU-seconds.", "A calculation may also rest on runs that weren't added for it."]}}